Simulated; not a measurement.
{"formula": "MnNiSb", "space_group": "F-43m", "property": "relaxed structure and ground state", "method": {"name": "PBE", "program": "dft", "in_general": "The crystal is relaxed with density functional theory in a plane-wave PAW code, using PBE, a GGA functional, with spin. DFT starts from a learned potential's guess (PET-MAD or PET-OMat) where that lies near the starting structure, and from the starting structure too where the guess goes far. A few collinear magnetic orders are tried wherever a moment survives, and the relaxation keeps the starting symmetry unless such an order lowers it. All this is at 0 K, for perfectly ordered crystals, without zero-point energy, spin–orbit coupling, a Hubbard U or long-range dispersion forces."}, "values": {"volume_Å3_per_atom": 17.2, "density_g_per_cm3": 7.58, "formation_energy_eV_per_atom": -0.179, "band_gap_eV": 0.0, "magnetic_order": "ferromagnetic", "net_spin_moment_μB_per_formula_unit": 4.0, "largest_atomic_spin_moment_μB": 3.62}, "structure": {"cell": {"a": 5.909}, "sites": [["Mn", "4a", 0, 0, 0], ["Ni", "4c", 0.25, 0.25, 0.25], ["Sb", "4b", 0.5, 0.5, 0.5]], "relaxed_in": "PBE", "starting_structure": "a measured one from the Crystallography Open Database", "before_relaxation": {"space_group": "F-43m", "cell": {"a": 5.927}, "sites": [["Mn", "4a", 0, 0, 0], ["Ni", "4c", 0.25, 0.25, 0.25], ["Sb", "4b", 0.5, 0.5, 0.5]]}}, "measured": ["Measured at an unlisted temperature: a = 5.927 Å (Otto et al., Journal of Physics: Condensed Matter 1, 2341, 1989; COD 1538915). The relaxed volume is 0.9% smaller."], "notes_on_the_results": {"notes": ["Relaxed MnNiSb: space group F-43m, 3 atoms in the primitive cell, 17.20 Å³ per atom, 7.58 g/cm³", "Neighbours: Mn has 4 Ni at 2.56 Å and 6 Sb at 2.95 Å. Ni has 4 Sb at 2.56 Å and 4 Mn at 2.56 Å. Sb has 4 Ni at 2.56 Å and 6 Mn at 2.95 Å.", "Formation energy: −0.179 eV per atom, from α-Mn (space group I-43m, taken as ferrimagnetic, unlike the real metal), ferromagnetic fcc Ni (space group Fm-3m) and rhombohedral Sb (space group R-3m).", "Magnetism: ferromagnetic, with a net moment of 4.00 μB per formula unit (μ₀M = 0.904 T). The moments within atomic spheres, whose radii are about 0.4 of each atom's shortest bond and so grow with it, are Mn 3.62, Ni 0.28, Sb −0.04 μB.", "This is the lowest state found from five collinear starts. On the structure relaxed from parallel spins, rougher runs with fewer k-points give the states these energies in meV per Mn, by the share of Mn–Mn pairs that are opposed: parallel, 0; 1/4 at 4.18 Å and half at 5.91 Å, +88; 2/3 at 4.18 Å and none at 5.91 Å, +175; 2/3 at 4.18 Å and 1/3 at 5.91 Å, +200. With each relaxed and with the full k-points, the best other state of short period lies 177 meV per Mn higher. An order that turns over less often, as with two layers up and two down, or unevenly, as with one spin in four, lies closer to parallel spins, at +88 meV per Mn in the rougher runs, but isn't counted as the best other state. The list leaves out further states, from +212 up.", "Band gap (PBE): none, so it is a metal. The density of states at the Fermi level, averaged over about 0.1 eV, is 0.25 per eV per atom. Its spin polarisation is 100%, in favour of the majority spin. It is a half-metal: the minority spin has a gap of 0.51 eV, with the Fermi level 0.18 eV above the gap's lower edge."]}, "run_times": {"this_calculation": ["PBE single point, 9 runs (spin-polarised): from 3 s (3 atoms, 6×6×6 k-mesh) to 14 s (6 atoms, 864 k-points) on 4 vCPUs (AMD EPYC), summing to 61 s.", "PBE relaxation, 3 runs (spin-polarised): from 5 s (3 atoms, 9×9×9 k-mesh, 5 steps) to 13 s (3 atoms, 16×16×16 k-mesh, 4 steps) on 4 vCPUs (AMD EPYC), summing to 30 s.", "PBE single point with band energies, 2 runs (3 atoms, 16×16×16 k-mesh, spin-polarised): 7 s (bands at 22 k-points) and 8 s (bands at 145 k-points) on 4 vCPUs (AMD EPYC).", "Together these used 7.1 vCPU-minutes."]}}